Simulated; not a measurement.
{"formula": "Mn3CoB4", "space_group": "Pm", "property": "Bader charges", "method": {"name": "r²SCAN, with Bader's analysis of the density", "program": "our DFT code", "known_error": "In our tests on over 100 crystals, our DFT code's and VASP's mean charges of an element differed by 0.01 e in the median, and by about 0.3 e at most, in perchlorates, where our DFT code's match a calculation with all the electrons."}, "notes": ["Sites are numbered by element in the order of the structure's list, and are given only where an element's atoms differ by 0.05 e or more.", "A Bader charge is not an oxidation state: in a salt it's usually smaller, and in an alloy it also counts how the atoms share the space.", "Our own script averages the atoms' charges, and gives any maximum of the density on a bond between two like atoms of a non-metal or metalloid to those atoms.", "Electrons between the atoms, as in an electride, count as an atom's unless the density has a maximum there.", "The remaining notes are on the crystal's structure and ground state.", "r²SCAN puts the magnetic metals Cr, Fe and Co too low in energy beside many of their compounds, so one that has been made can seem unstable, most of all where that element is among its competing phases.", "r²SCAN can give a metal moments that are too large, or that the real one lacks, and can choose the wrong order."], "structure": {"cell": {"a": 4.052, "b": 2.979, "c": 5.414, "beta": 90.5}, "sites": [["Mn", "1a", 0, 0, 0], ["Mn", "1a", 0.2516, 0, 0.5003], ["Mn", "1b", 0.4935, 0.5, 0.8519], ["Co", "1b", 0.754, 0.5, 0.352], ["B", "1a", 0.4966, 0, 0.1486], ["B", "1a", 0.7571, 0, 0.6363], ["B", "1b", 0.2605, 0.5, 0.217], ["B", "1b", 0.9886, 0.5, 0.7064]], "relaxed_in": "r²SCAN", "starting_structure": "a calculated one from the Open Quantum Materials Database"}, "values": {"mean_charges_e": {"Mn": 0.72, "Co": 0.22, "B": -0.59}, "charges_of_unlike_sites_e": {"B1": -0.56, "B2": -0.57, "B3": -0.58, "B4": -0.65}, "mean_basin_volumes_Å3": {"Mn": 8.7, "Co": 9.2, "B": 7.5}}, "ground_state": {"method": "r²SCAN", "program": "our DFT code", "energy_above_hull_meV_per_atom": 38, "magnetic_order": "ferromagnetic"}, "run_times": {"this_property": ["Our DFT code, r²SCAN single point with Bader charges (8 atoms, 1,296 k-points, spin-polarised): 67 s on 16 vCPUs (AMD EPYC)."]}}